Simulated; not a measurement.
{"material": "amorphous SiO₂/largely crystalline HfO₂ with an oxide layer of 50% Ba and 50% Ca", "family": "dipole layers between amorphous silica and largely crystalline hafnia", "design": {"dopant": "Ca", "codopant": "Ba", "share": 50}, "added_cations_1e14_per_cm2": {"Ba": 3.63, "Ca": 3.63}, "method": "Learned potentials made this structure. NEP89 quenched the two films, and PET-MAD relaxed them, and then, with every mass set to 25 u, melted the middle of the stack at 5000 K, held it at 3200 K for 4.5 ps, cooled it to 1400 K in 9 ps and then to 100 K, and relaxed it. r²SCAN at 500 eV (PAW, Γ point, dipole correction) then relaxed it for up to 12 steps, towards 0.12 eV/Å. Atoms tagged 0 stayed where the potentials put them, and those tagged 2 moved as one body. The undoped stacks' and crystalline oxides' values were calculated beforehand in the DFT code, with the same PAW files. A threshold shift is the vacuum step of a blank, which is the same stack with a layer of HfO₂, less this stack's.", "check_against_measurements": "This method missed its check: for six elements, differences between mean shifts were 0.32 V off, where 0.25 was allowed and predicting no change gives 0.44. That supports a large change's direction, and not its size. The other quantities are unchecked. No measured shift was compared for Ba. No measured shift was compared for Ca.", "limits": "There is no silicon channel, gate metal or fixed charge, and the layer was put at the interface by hand. The potentials have no explicit long-range electrostatics. PET-MAD's energies favour large dipoles more than r²SCAN's do, so it probably exaggerates differences between layers. The slab's free faces can set its gap. The melt's height is fixed by an assumed volume for each oxide, which the added thickness mostly repeats.", "note": "This is one small glass. Its step scatters from glass to glass by 0.6 to 1.2 V, depending on the layer, so only the mean of many is a prediction. A state's shares are as the DFT code divides it among the atoms, and another division would give other shares.", "zero_of_the_shifts": "The blank only adds HfO₂ to HfO₂, which should shift nothing, yet its vacuum step lies 0.26 ± 0.05 V from that of the stack with no layer, for an unknown cause. So the zero of these shifts is unsure by about that much, and those from the blank were mostly more negative than the measured ones.", "threshold_shift_of_all_cells_V": {"mean": -1.093, "standard_error": 0.077, "cells": 128, "mean_from_the_stack_with_no_layer": -0.828}, "r2SCAN": {"vacuum_step_hafnia_less_silica_eV": 1.1, "slab_gap_eV": 3.02, "highest_filled_state_shares": {"O": 0.96, "Si": 0.0, "Hf": 0.04, "Ca": 0.0, "Ba": 0.0}, "lowest_empty_state_shares": {"O": 0.7, "Si": 0.21, "Hf": 0.01, "Ca": 0.07, "Ba": 0.01}, "threshold_shift_V": -1.848, "largest_force_left_eV_per_angstrom": 0.111, "dopants": {"Ba": {"effective_coordination_number": 5.62, "oxygen_bond_angstrom": 2.737, "share_of_its_oxygens_on_Si": 0.32, "share_of_its_oxygens_on_Hf": 0.68}, "Ca": {"effective_coordination_number": 4.89, "oxygen_bond_angstrom": 2.356, "share_of_its_oxygens_on_Si": 0.53, "share_of_its_oxygens_on_Hf": 0.53}}, "Si_O_Si_bridges": 42, "oxygens_on_one_Si": 12, "O_O_bonds": 0}, "structure_from_the_learned_potentials": {"cell_angstrom": [10.5, 10.5, 29.0], "elements": "O Si Si O Si Si O O O O O O O O Si Si O Si O O Si O Si O O O O O O O O O Si Si Si Si O Si O O O O O O O O O Si Si Si O O Si O Si Si Si O O Si O Si O O O O O O O O Si O O O O Hf O Hf Hf O O Hf O O Hf O O O O O O O O O Hf O O O O Hf Hf O Hf Hf Hf O O Hf O Hf O O Hf Hf Hf O Hf O Hf Hf O Hf O O O O O O O O O O O O Hf O O Hf O O Hf Hf O O Ca O Ba Ba O Ca O O Ca O O Ca Ba Ba O O", "tags": "0011110101001001111010101000011110000011100111111000010001011110000010012121122121112112222211121212122112222122222112121111111221211112222112121111111111111111", "positions_angstrom": [[3.792, 8.636, 7.638], [7.759, 6.128, 5.905], [9.86, 1.295, 9.507], [7.7, 9.912, 12.514], [10.478, 8.815, 8.939], [2.101, 9.405, 11.12], [2.529, 9.743, 5.709], [4.079, 4.933, 9.809], [0.84, 8.974, 7.513], [9.643, 7.39, 8.932], [9.82, 1.981, 8.041], [0.315, 0.647, 6.021], [1.002, 8.698, 10.172], [5.934, 2.507, 5.615], [5.158, 8.145, 8.38], [6.476, 0.159, 11.866], [7.346, 3.892, 11.899], [3.17, 1.088, 9.085], [9.846, 6.23, 13.134], [5.305, 6.587, 7.997], [9.101, 4.677, 17.567], [7.894, 6.068, 7.516], [4.54, 3.476, 10.38], [7.062, 10.428, 5.569], [5.93, 2.918, 9.799], [6.581, 5.103, 5.457], [7.075, 1.338, 7.767], [5.059, 8.904, 5.332], [7.426, 7.683, 5.496], [5.212, 8.282, 9.969], [3.097, 8.159, 11.523], [6.429, 0.436, 10.24], [8.594, 3.682, 10.892], [0.003, 4.905, 6.044], [1.467, 10.311, 6.794], [2.9, 5.617, 5.838], [6.392, 8.9, 7.637], [5.436, 4.038, 5.923], [2.934, 3.631, 14.908], [5.296, 7.076, 12.436], [8.643, 2.174, 10.279], [0.161, 3.307, 5.891], [8.515, 2.015, 5.718], [4.684, 3.643, 11.99], [1.607, 10.088, 12.46], [0.719, 1.684, 10.223], [3.233, 2.53, 10.013], [6.136, 3.236, 12.79], [6.098, 1.456, 9.037], [7.073, 1.446, 6.149], [10.377, 5.223, 7.643], [4.625, 1.343, 8.347], [3.629, 8.592, 6.002], [8.797, 4.861, 9.735], [6.535, 8.962, 5.998], [9.963, 1.967, 6.421], [4.356, 5.309, 8.262], [1.686, 4.93, 12.252], [9.2, 5.596, 5.323], [0.202, 4.87, 12.878], [3.05, 10.421, 10.185], [4.712, 8.253, 11.534], [9.599, 10.179, 9.238], [1.372, 5.433, 5.37], [4.016, 4.548, 5.251], [2.956, 5.472, 7.464], [5.168, 4.098, 7.538], [2.117, 0.875, 7.868], [0.146, 4.316, 14.426], [3.246, 7.139, 5.431], [9.157, 5.873, 8.496], [8.87, 3.098, 17.484], [4.325, 7.479, 23.749], [4.41, 3.878, 20.099], [0.828, 10.293, 23.704], [5.731, 2.568, 19.141], [4.438, 8.89, 20.111], [0.827, 3.673, 22.214], [4.328, 8.925, 22.227], [2.152, 9.986, 18.26], [6.079, 5.088, 21.732], [2.035, 6.261, 17.238], [6.162, 8.108, 15.47], [6.831, 0.917, 19.226], [4.326, 3.672, 22.216], [3.708, 6.461, 15.621], [5.11, 2.125, 17.112], [6.079, 10.338, 21.742], [0.826, 5.038, 23.689], [7.825, 10.292, 23.703], [7.829, 5.04, 23.689], [2.577, 5.087, 21.733], [8.763, 5.561, 18.955], [6.152, 1.594, 12.662], [2.613, 3.228, 19.269], [7.824, 2.235, 23.745], [0.178, 4.946, 16.994], [7.824, 7.479, 23.747], [0.983, 1.545, 14.962], [6.076, 6.335, 23.319], [6.307, 9.473, 19.25], [4.325, 2.233, 23.747], [0.827, 8.926, 22.229], [1.318, 3.182, 15.873], [3.497, 0.691, 17.45], [2.578, 2.558, 21.932], [9.577, 7.812, 21.937], [7.827, 8.926, 22.228], [9.576, 10.338, 21.747], [6.716, 5.437, 19.576], [6.076, 7.812, 21.936], [2.576, 10.339, 21.744], [9.576, 6.333, 23.319], [9.575, 1.091, 23.328], [2.576, 6.334, 23.319], [1.974, 2.146, 17.536], [7.707, 7.842, 16.86], [0.827, 2.235, 23.744], [9.801, 7.492, 19.559], [6.076, 1.087, 23.326], [3.362, 9.981, 15.572], [9.905, 6.209, 15.216], [0.599, 8.937, 20.154], [1.09, 7.1, 15.627], [0.866, 3.282, 20.07], [8.313, 5.596, 16.407], [7.405, 3.596, 20.094], [9.576, 2.56, 21.933], [4.331, 10.291, 23.701], [3.868, 1.553, 19.292], [4.328, 5.038, 23.689], [6.51, 7.251, 18.447], [9.578, 7.862, 17.7], [8.84, 7.903, 15.044], [2.528, 8.548, 19.484], [9.577, 5.087, 21.731], [6.075, 2.559, 21.933], [7.825, 3.674, 22.214], [2.577, 7.813, 21.937], [2.851, 4.536, 17.703], [4.35, 8.346, 16.223], [2.576, 1.089, 23.326], [8.045, 8.669, 20.088], [0.827, 7.479, 23.748], [3.592, 5.569, 13.454], [6.05, 4.414, 18.106], [3.184, 1.319, 13.475], [0.577, 9.565, 14.8], [5.122, 9.738, 12.165], [7.241, 7.933, 13.44], [4.974, 9.742, 17.639], [9.945, 3.878, 11.785], [4.755, 4.31, 16.243], [7.594, 9.673, 17.474], [1.262, 6.805, 19.036], [1.278, 3.793, 10.274], [7.282, 1.332, 16.18], [9.674, 1.273, 19.536], [5.949, 3.73, 14.268], [3.386, 7.591, 17.884]]}, "structure_after_r2SCAN": {"cell_angstrom": [10.5, 10.5, 29.0], "elements": "O Si Si O Si Si O O O O O O O O Si Si O Si O O Si O Si O O O O O O O O O Si Si Si Si O Si O O O O O O O O O Si Si Si O O Si O Si Si Si O O Si O Si O O O O O O O O Si O O O O Hf O Hf Hf O O Hf O O Hf O O O O O O O O O Hf O O O O Hf Hf O Hf Hf Hf O O Hf O Hf O O Hf Hf Hf O Hf O Hf Hf O Hf O O O O O O O O O O O O Hf O O Hf O O Hf Hf O O Ca O Ba Ba O Ca O O Ca O O Ca Ba Ba O O", "tags": "0011110101001001111010101000011110000011100111111000010001011110000010012121122121112112222211121212122112222122222112121111111221211112222112121111111111111111", "positions_angstrom": [[3.792, 8.636, 7.638], [7.759, 6.128, 5.905], [9.969, 1.277, 9.5], [7.834, 9.815, 12.187], [10.553, 8.778, 8.974], [2.175, 9.336, 11.16], [2.529, 9.743, 5.709], [4.091, 4.904, 9.798], [0.84, 8.974, 7.513], [9.664, 7.38, 8.942], [9.82, 1.981, 8.041], [0.315, 0.647, 6.021], [1.118, 8.594, 10.162], [5.934, 2.507, 5.615], [5.158, 8.145, 8.38], [6.576, 0.131, 11.756], [7.487, 3.919, 11.775], [3.168, 1.07, 9.118], [9.955, 6.299, 12.766], [5.305, 6.587, 7.997], [9.716, 5.054, 17.196], [7.894, 6.068, 7.516], [4.618, 3.477, 10.408], [7.062, 10.428, 5.569], [5.982, 2.939, 9.75], [6.581, 5.103, 5.457], [7.075, 1.338, 7.767], [5.059, 8.904, 5.332], [7.426, 7.683, 5.496], [5.245, 8.307, 9.946], [3.224, 8.117, 11.579], [6.442, 0.411, 10.145], [8.722, 3.634, 10.81], [0.003, 4.905, 6.044], [1.467, 10.311, 6.794], [2.9, 5.617, 5.838], [6.392, 8.9, 7.637], [5.436, 4.038, 5.923], [3.186, 3.978, 14.633], [5.523, 7.14, 12.375], [8.746, 2.103, 10.28], [0.161, 3.307, 5.891], [8.515, 2.015, 5.718], [4.868, 3.64, 11.994], [1.682, 10.051, 12.466], [0.867, 1.717, 10.103], [3.322, 2.495, 10.087], [6.349, 3.205, 12.698], [6.093, 1.469, 9.016], [7.073, 1.446, 6.149], [10.377, 5.223, 7.643], [4.625, 1.343, 8.347], [3.629, 8.592, 6.002], [8.811, 4.822, 9.668], [6.535, 8.962, 5.998], [9.963, 1.967, 6.421], [4.356, 5.309, 8.262], [1.788, 5.084, 11.853], [9.2, 5.596, 5.323], [0.354, 4.956, 12.569], [3.085, 10.36, 10.168], [4.848, 8.297, 11.537], [9.72, 10.162, 9.275], [1.372, 5.433, 5.37], [4.016, 4.548, 5.251], [2.956, 5.472, 7.464], [5.168, 4.098, 7.538], [2.117, 0.875, 7.868], [0.444, 4.504, 14.126], [3.246, 7.139, 5.431], [9.157, 5.873, 8.496], [9.658, 3.454, 17.025], [4.964, 7.88, 23.282], [5.084, 4.272, 19.644], [1.466, 10.694, 23.238], [6.368, 2.895, 18.725], [5.058, 9.268, 19.646], [1.466, 4.075, 21.748], [4.966, 9.326, 21.76], [2.726, 10.297, 17.795], [6.718, 5.49, 21.266], [2.67, 6.551, 16.814], [6.766, 8.303, 15.098], [7.491, 1.261, 18.734], [4.965, 4.074, 21.75], [4.301, 6.736, 15.329], [5.693, 2.429, 16.75], [6.718, 10.739, 21.276], [1.465, 5.44, 23.223], [8.464, 10.694, 23.237], [8.468, 5.441, 23.223], [3.216, 5.488, 21.267], [9.353, 5.938, 18.548], [6.37, 1.576, 12.535], [3.249, 3.548, 18.925], [8.463, 2.636, 23.278], [0.778, 5.37, 16.622], [8.463, 7.881, 23.281], [1.208, 1.8, 14.811], [6.715, 6.736, 22.853], [6.936, 9.819, 18.825], [4.964, 2.634, 23.281], [1.466, 9.328, 21.763], [1.634, 3.452, 15.665], [4.155, 1.026, 17.094], [3.216, 2.96, 21.465], [10.216, 8.213, 21.471], [8.466, 9.327, 21.762], [10.214, 10.74, 21.281], [7.251, 5.774, 19.121], [6.715, 8.213, 21.47], [3.215, 10.741, 21.278], [10.215, 6.735, 22.853], [10.214, 1.493, 22.862], [3.215, 6.736, 22.853], [2.602, 2.469, 17.195], [8.304, 8.169, 16.463], [1.466, 2.636, 23.277], [10.44, 7.833, 19.151], [6.715, 1.489, 22.86], [3.918, 10.311, 15.222], [10.434, 6.506, 14.808], [1.215, 9.308, 19.696], [1.766, 7.212, 14.996], [1.47, 3.681, 19.621], [8.889, 5.916, 16.031], [8.044, 3.959, 19.623], [10.215, 2.961, 21.467], [4.97, 10.692, 23.234], [4.524, 1.863, 18.94], [4.967, 5.44, 23.223], [7.1, 7.608, 18.048], [10.256, 8.198, 17.246], [9.442, 8.207, 14.662], [3.136, 8.876, 19.064], [10.216, 5.488, 21.265], [6.714, 2.961, 21.466], [8.464, 4.075, 21.748], [3.216, 8.214, 21.47], [3.466, 4.889, 17.413], [4.963, 8.667, 15.817], [3.215, 1.491, 22.86], [8.692, 9.043, 19.611], [1.466, 7.88, 23.282], [3.457, 6.047, 13.334], [6.686, 4.72, 17.627], [3.205, 1.46, 13.187], [1.086, 9.826, 15.371], [5.179, 9.809, 12.108], [7.785, 7.831, 13.094], [5.628, 10.062, 17.19], [10.116, 3.839, 11.608], [5.232, 4.564, 15.869], [8.257, 10.018, 16.98], [1.884, 7.162, 18.616], [1.4, 3.871, 10.003], [7.913, 1.744, 15.736], [10.25, 1.688, 19.119], [6.46, 3.626, 14.192], [3.965, 7.959, 17.452]]}, "run_times": ["melt and quench of 2 cells with the learned potential PET-MAD, 64 runs (160 atoms): 1,966 to 6,242 s each on 4 vCPUs (AMD EPYC, Intel Xeon).", "r²SCAN relaxation, 128 runs (160 atoms): 118 to 1,112 s each on 16 vCPUs (AMD EPYC, Intel Xeon).", "HSE06 single point, 4 runs (160 atoms): 519 to 1,405 s each on 16 vCPUs (AMD EPYC, Intel Xeon)."]}